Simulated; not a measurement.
{"conductor": "IrAl (CsCl type)", "space_group": "Pm-3m (221)", "shape": "a free-standing wire along [110]", "atoms_in_the_bare_cut's_repeat": "Al3Ir3", "nominal_diameter_nm_at_r²SCAN's_lattice": 0.49, "series": ["The wires of IrAl (CsCl type) along [110]"], "about": "The ballistic conductance counts the channels that are open along the current, with the atoms at rest. It's the most that this perfect periodic structure could pass, with ideal contacts, and isn't a resistivity: a real line conducts far less once it's longer than a mean free path, and roughness can scatter its surface's states most.", "method": "Plane-wave PAW DFT in VASP, in r²SCAN, PBEsol, RPBE and PBEsol+SOC, at 450 eV, with the datasets Al and Ir, about 11 Å of vacuum and no dipole correction. The structure is r²SCAN's, and in PBEsol and RPBE it's scaled evenly to that method's own bulk volume, without being relaxed again. PBEsol+SOC adds spin–orbit coupling to PBEsol's converged potential, without further self-consistency. The self-consistent run, which gives the work function, has a Gaussian smearing of 0.06 eV, and k-points that span 60 Å or more. In its fixed potential we took the bands and their slopes at 65 k-points in r²SCAN, on a mesh that is 6 times as fine near the Fermi level. Our own script then continued each level linearly across its cell of that mesh, found the chemical potential at 300 K, and averaged the number of open channels over the electrons' energies. The bulk's values are calculated likewise, along the same direction. The nominal diameter and cross-section are those of a cylinder that holds the conductor's atoms at the bulk's mean volume for an atom. The excess energy is at 0 K, over as much of the bulk crystal as its atoms make. 1 fΩ m² is 10⁻¹⁵ Ω m², and one quantum is 77.5 µS.", "structure_found_by": "Of the round cuts of about this diameter through the crystal, we took the one that breaks the fewest bonds for its girth and keeps near the formula, by a count of bonds and not by DFT. It keeps r²SCAN's bulk lattice along its axis, in the shortest repeat. PBEsol relaxed all its atoms, both as cut and from a shaken start with no symmetry. The shaken one ended no lower, to within 4 meV, so r²SCAN then relaxed the other. Longer repeats and other packings weren't searched, so it needn't be the lowest form, and a real wire might reconstruct or break up. r²SCAN's relaxation has 0.1 eV of smearing, and k-points that span 40 Å or more. With those it also tried a start with parallel moments and one with mixed signs. The cell is 0.005 eV lower with moments, so it was relaxed again with them, and the other methods start from those. Each method's final run also started from larger moments, whose state is taken, with no further relaxation, if it's over 3 meV lower. r²SCAN was also searched again with its final run's settings, from parallel and mixed moments, and the lowest settled state is taken if it's over 3 meV lower, in that method alone and with no further relaxation. Another magnetic order may be lower still.", "tests": "Our sums gave free electrons' exact conductance within 1% in one, two and three dimensions, but they can miscount at a node or a small gap, usually upwards, unless the mesh there is very fine. Several metals' bulk conductances are within about 1% of those that a second code, our DFT code, gave by another method, and CoSi's and CuAl2's within 3%. A finer mesh moved most tested bulks' by at most about 1%. In six wires, of Cu, Ru, Mo, NiAl, CoSi and NbAs, a cutoff of 600 eV, 5 Å more vacuum or denser k-points in the self-consistent run moved r²SCAN's conductance by at most 1.3%, its excess energy by 0.2% and its work function by 0.09 eV (2%). Two other settings matter more. ", "lab_check": "The conductance hasn't been checked against measurements. The work functions missed our check, on 24 clean faces of ten elements, in films of 1.5 nm or more, against Derry, Kern and Worth's recommended values (as arXiv:1902.07811 quotes them). On average r²SCAN's were 0.28 eV (5.9%) off, PBEsol's 0.20 eV (4.2%) and RPBE's 0.41 eV (8.7%), mostly too low, where our mark was 5%. Their changes between faces were 38 to 43% off, against a mark of 35%, though about 89% had the right sign.", "doubts": ["Some of these results are doubtful; see the notes after them."], "results": {"r²SCAN": {"ballistic_conductance_along": {"[110]": {"in_quanta_of_2e2_over_h": 1.13, "per_area_of_the_cross_section_per_fOhm_m2": 0.459, "the_bulk's_per_fOhm_m2": 0.306, "over_the_bulk's": 1.5, "quanta_with_the_chemical_potential_shifted_by_eV": {"-0.2": 2.57, "-0.1": 2.45, "+0.1": 1.8, "+0.2": 2.8}, "percent_in_the_up_spin": 75, "conductivity_over_the_bulk's_if_all_states_had_one_lifetime": 0.755}}, "density_of_states_at_the_chemical_potential_per_eV_and_atom_of_the_conductor": 0.356, "the_bulk's_density_of_states": 0.181, "work_function_eV": 4.57, "excess_energy_eV_per_atom": 1.963, "excess_energy_per_nominal_surface_J_m2": 2.88, "moments_in_the_atoms'_spheres_muB": {"least": -0.02, "most": 0.1, "sum": 0.12}}, "PBEsol": {"lengths_scaled_by": 0.9989, "ballistic_conductance_along": {"[110]": {"in_quanta_of_2e2_over_h": 1.68, "per_area_of_the_cross_section_per_fOhm_m2": 0.686, "the_bulk's_per_fOhm_m2": 0.321, "over_the_bulk's": 2.14, "quanta_with_the_chemical_potential_shifted_by_eV": {"-0.2": 1.78, "-0.1": 2.07, "+0.1": 2.88, "+0.2": 2.98}, "conductivity_over_the_bulk's_if_all_states_had_one_lifetime": 0.984}}, "gap_eV": 0.03, "density_of_states_at_the_chemical_potential_per_eV_and_atom_of_the_conductor": 0.604, "the_bulk's_density_of_states": 0.194, "work_function_eV": 4.63, "excess_energy_eV_per_atom": 2.025, "excess_energy_per_nominal_surface_J_m2": 2.98, "moments_in_the_atoms'_spheres_muB": "none"}, "RPBE": {"lengths_scaled_by": 1.0122, "ballistic_conductance_along": {"[110]": {"in_quanta_of_2e2_over_h": 1.69, "per_area_of_the_cross_section_per_fOhm_m2": 0.671, "the_bulk's_per_fOhm_m2": 0.321, "over_the_bulk's": 2.09, "quanta_with_the_chemical_potential_shifted_by_eV": {"-0.2": 1.77, "-0.1": 2.15, "+0.1": 2.88, "+0.2": 2.98}, "conductivity_over_the_bulk's_if_all_states_had_one_lifetime": 0.983}}, "gap_eV": 0.03, "density_of_states_at_the_chemical_potential_per_eV_and_atom_of_the_conductor": 0.609, "the_bulk's_density_of_states": 0.21, "work_function_eV": 4.47, "excess_energy_eV_per_atom": 1.655, "excess_energy_per_nominal_surface_J_m2": 2.37, "moments_in_the_atoms'_spheres_muB": "none"}, "PBEsol+SOC": {"lengths_scaled_by": 0.9989, "ballistic_conductance_along": {"[110]": {"in_quanta_of_2e2_over_h": 1.41, "per_area_of_the_cross_section_per_fOhm_m2": 0.575, "the_bulk's_per_fOhm_m2": 0.307, "over_the_bulk's": 1.87, "quanta_with_the_chemical_potential_shifted_by_eV": {"-0.2": 2.22, "-0.1": 2.13, "+0.1": 2.49, "+0.2": 2.44}, "conductivity_over_the_bulk's_if_all_states_had_one_lifetime": 0.927}}, "density_of_states_at_the_chemical_potential_per_eV_and_atom_of_the_conductor": 0.477, "the_bulk's_density_of_states": 0.198}}, "agreement_on_the_conductance_per_area": {"[110]": {"range_across_methods_as_percent_of_their_mean": 38, "it_is": "above the bulk's in every method"}}, "inside_the_wire": {"about": "In r²SCAN. The shares of the conductance along [110] weigh each state by its projections on the atoms' spheres, which favour d orbitals.", "a_bond_joins_atoms_of_the_ideal_cut_within_A": 3.11, "percent_of_the_bulk's_bonds_lost": 57, "mean_change_in_a_bond's_length_percent": -5.0, "widest_distance_across_between_nuclei_A": 3.9, "percent_of_atoms_that_lost_a_bond": 100, "percent_of_the_conductance_on_those": 100}, "structure_in_r²SCAN": {"repeat_A": [[4.2342, 0.0, 0.0]], "currents'_directions": {"[110]": [1.0, 0.0, 0.0]}, "atoms_A": [["Ir", 0.0, 3.243, 6.017], ["Al", 2.117, 3.277, 7.565], ["Ir", 2.117, 5.277, 6.213], ["Al", 0.0, 5.26, 7.434], ["Al", 2.117, 3.235, 4.842], ["Ir", 0.0, 3.259, 8.719]], "their_moments_muB": [0.11, -0.02, 0.01, 0.0, -0.01, 0.07]}, "notes_on_the_results": {"doubts": ["It has moments in r²SCAN, unlike the bulk in these runs. r²SCAN tends to overestimate a metal's moments, so they may be too large or spurious.", "The methods differ by over half on the largest moment, which is part of their spread.", "Its moments gain only 5 meV, on few k-points, and weren't checked on denser ones, which removed some such gains in other wires.", "In r²SCAN and PBEsol+SOC the conductance changes by over half within 0.1 eV of the chemical potential, so a small error in the levels would move it much.", "In PBEsol and RPBE it has a gap, so only thermal carriers conduct, and their number is very unsure, as these functionals usually underestimate gaps. The work function is then counted from within that gap."]}, "run_times": ["r²SCAN relaxation of a bulk crystal, in VASP, 2 runs (2 atoms): 14 to 30 s each on 16 vCPUs (AMD EPYC, Intel Xeon).", "r²SCAN bands of a bulk crystal, in VASP (2 atoms): 259 s on 16 vCPUs (AMD EPYC).", "PBEsol relaxation of a bulk crystal, in VASP, 2 runs (2 atoms): 6 to 9 s each on 16 vCPUs (AMD EPYC, Intel Xeon).", "PBEsol bands of a bulk crystal, in VASP (2 atoms): 107 s on 16 vCPUs (AMD EPYC).", "RPBE relaxation of a bulk crystal, in VASP, 2 runs (2 atoms): 5 to 11 s each on 16 vCPUs (Intel Xeon).", "RPBE bands of a bulk crystal, in VASP (2 atoms): 81 s on 16 vCPUs (AMD EPYC).", "PBEsol bands with spin–orbit coupling of a bulk crystal, in VASP (2 atoms): 202 s on 16 vCPUs (Intel Xeon).", "PBEsol relaxation of a wire, in VASP, 2 runs (6 atoms): 39 to 48 s each on 16 vCPUs (AMD EPYC, Intel Xeon).", "r²SCAN relaxation of a wire, in VASP, 2 runs (6 atoms): 120 to 153 s each on 16 vCPUs (AMD EPYC, Intel Xeon).", "r²SCAN single point of a wire, in VASP, 5 runs (6 atoms): 121 to 221 s each on 16 vCPUs (AMD EPYC, Intel Xeon).", "r²SCAN bands of a wire, in VASP (6 atoms): 457 s on 16 vCPUs (AMD EPYC).", "r²SCAN single point of a bulk crystal, in VASP (2 atoms): 93 s on 16 vCPUs (AMD EPYC).", "PBEsol bands of a wire, in VASP (6 atoms): 205 s on 16 vCPUs (AMD EPYC).", "PBEsol single point of a wire, in VASP (6 atoms): 61 s on 16 vCPUs (AMD EPYC).", "PBEsol single point of a bulk crystal, in VASP (2 atoms): 51 s on 16 vCPUs (AMD EPYC).", "RPBE bands of a wire, in VASP (6 atoms): 377 s on 16 vCPUs (Intel Xeon).", "RPBE single point of a wire, in VASP (6 atoms): 32 s on 16 vCPUs (Intel Xeon).", "RPBE single point of a bulk crystal, in VASP (2 atoms): 39 s on 16 vCPUs (Intel Xeon).", "PBEsol bands with spin–orbit coupling of a wire, in VASP (6 atoms): 403 s on 16 vCPUs (AMD EPYC)."]}